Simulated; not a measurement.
{"formula": "Tb", "space_group": "P6_3/mmc", "property": "the elastic constants, and the bulk, shear and Young's moduli", "method": {"name": "small strains, starting from the crystal as relaxed in RPBE", "program": "our DFT code", "run_in": "RPBE", "as_run": ["Our DFT code strained the relaxed crystal, in RPBE."], "in_general": "The cell is strained slightly along each independent direction, its atoms are relaxed, and the elastic constants are read from the stresses, in the ground state's own method and magnetic order. The moduli are Hill's means for a dense polycrystal at 0 K. They say how a perfect crystal gives at first, and nothing of when it yields or breaks. Our DFT code, VASP or ABINIT gives the forces and stresses, and our own scripts fit the constants to them. Outside our DFT code they also relax the atoms, and they correct VASP's stress for its cutoff.", "caveats": ["Our PAW files hold the 4f electrons of Tb in the core, as those of a trivalent ion, so its 4f moments and levels are left out unless a method treats that shell by name."]}, "notes": ["Our DFT code strained the relaxed crystal, in RPBE."], "values": {"bulk_modulus_in_GPa": 36, "shear_modulus_in_GPa": 24, "Young's_modulus_in_GPa": 58}, "structure": {"cell": {"a": 3.695, "c": 5.749}, "sites": [["Tb", "2c", "1/3", "2/3", 0.25]], "relaxed_in": "RPBE", "starting_structure": "a measured one from the Crystallography Open Database"}, "notes_on_the_results": {"notes": ["Elastic constants in GPa (atoms relaxed under strains of about 2%, x along a and y in the plane of a and b): C₁₁ = 65.2, C₁₂ = 18.4, C₁₃ = 21.4, C₃₃ = 76.2, C₄₄ = 23.1.", "A polycrystal, by Hill's mean: bulk modulus 36.4 GPa, shear modulus 23.6 GPa, Young's modulus 58.1 GPa, Poisson's ratio 0.23."]}, "run_times": {"this_calculation": ["Our DFT code, RPBE relaxation in a fixed cell for the elastic constants, 2 runs (2 atoms, 6,776 k-points, 1 step): 7 to 9 s each on 4 vCPUs (Intel Xeon).", "Our DFT code, RPBE relaxation in a fixed cell for the elastic constants, 2 runs (2 atoms, 6,776 k-points, 3 steps): 10 to 13 s each on 16 vCPUs (AMD EPYC).", "Together these used 7.2 vCPU-minutes."]}}